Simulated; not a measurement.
{"formula": "GdNiIn2", "space_group": "Cmcm", "property": "surface energy and work function", "of": {"face": "(0 1 0)", "termination": "Gd, with 2 In at 0.83 Å beneath it as cut"}, "method": {"name": "r²SCAN on a slab", "program": "dft", "known_error": "In our r²SCAN tests on four faces of Fe and Ni, work functions were 0.25 to 1.0 eV too low, and Fe's mean surface energy matched measurement; other magnets' are untested."}, "notes": ["The slab was started in the crystal's magnetic order, and no other was tried at the face.", "The surface stress is rough: in our test on one face of a metal, it went from 0.8 to 1.9 N/m with the mesh and the thickness.", "The moments are sizes, for each element's outermost atoms, however deep those lie. Each is within a sphere whose radius is about 0.4 of its atom's shortest bond, so a change in that bond at the face changes the value by that alone.", "The cut breaks 25.0 Gd–In (3.43 Å), 6.3 Gd–Ni (2.91 Å) and 6.3 In–In (3.13 Å) bonds per nm², for the two new faces together.", "The slab is bare and stoichiometric. A learned potential (PET-OMat, with Tb for Gd) chose its cut and starting positions, from which r²SCAN relaxed it. A reconstruction may have been missed, and no other thickness was tried.", "The remaining notes are on the crystal's structure and ground state.", "r²SCAN can choose the wrong magnetic order in a metal."], "structure": {"cell": {"a": 4.352, "b": 10.448, "c": 7.348}, "sites": [["Gd", "4c", 0, 0.0662, 0.25], ["Ni", "4c", 0, 0.7873, 0.25], ["In", "8f", 0, 0.3543, 0.0504]], "relaxed_in": "r²SCAN", "starting_structure": "a calculated one from the Open Quantum Materials Database", "slab": {"atoms": 16, "thickness_A": 10.4, "surface_cell": {"a": 4.35, "b": 7.35, "gamma": 90.0}}}, "values": {"surface_energy_J_per_m2": 1.02, "work_function_eV": 3.12, "tensile_surface_stress_averaged_over_directions_N_per_m": 0.2, "outer_atoms_move_out_from_slab_middle_A": {"Gd": -0.29}, "moment_within_spheres_of_topmost_atoms_μB": {"Gd": 7.13}, "their_moment_within_spheres_in_the_crystal_μB": {"Gd": 7.14}}, "ground_state": {"method": "r²SCAN", "program": "dft", "energy_above_hull_meV_per_atom": 0, "magnetic_order": "ferromagnetic"}, "run_times": {"this_property": ["The learned potential PET-OMat, first guess at the structure, which DFT may not use (8 atoms): 8 s on 4 vCPUs (AMD EPYC).", "The learned potential PET-OMat, screening and relaxations of candidate slabs, 3 runs (at most 96 atoms): from 30 s (1 face) to 2.6 min (14 faces) on 16 vCPUs (AMD EPYC), summing to 3.6 min.", "r²SCAN relaxation in a fixed cell, 3 runs (spin-polarised, cell with vacuum): from 35 s (16 atoms, 45 k-points, 4 steps) to 66 s (40 atoms, 20 k-points, 5 steps) on 16 vCPUs (AMD EPYC), summing to 2.5 min.", "r²SCAN single point, 6 runs (spin-polarised): from 34 s (8 atoms, 1,521 k-points) to 2.5 min (40 atoms, 48 k-points, cell with vacuum) on 16 vCPUs (AMD EPYC), summing to 6.6 min.", "Together these used 3.4 vCPU-hours.", "These runs were for 3 cuts of its faces together."]}}